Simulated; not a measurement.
{"formula": "Mn5Ga", "space_group": "Cmmm", "property": "magnetocrystalline anisotropy and orbital moments", "method": {"name": "r²SCAN with spin–orbit coupling, in the projected form, by second variation, summed by tetrahedra", "program": "dft", "known_error": "On 20 ferromagnetic metals in our tests, given their measured structures and orders, it had the measured easy direction for 16 and the anisotropy constant within a factor of two for 10, but another order can reverse its sign. r²SCAN has no unique form for spins that can tilt. On 60 random magnets with small cells, in the DFT code but with smearing, older PAW data and coarser k-meshes, the spin–orbit part in its multicollinear form, which we trust less, differed from the projected form's by a median of 21%, and had the other sign for 6. In the projected form, second variation came within 10% of self-consistent runs for 56 of the 58 of those that had both."}, "notes": ["The anisotropy is for 0 K, and includes the dipolar energy. We haven't tested the orbital moments against measurements.", "The remaining notes are on the crystal's structure and ground state.", "r²SCAN can give a metal moments that are too large, or that the real one lacks, and can choose the wrong order.", "r²SCAN's large moments on Mn made several metals' volumes over 5% too large in our tests."], "values": {"anisotropy_constant_MJ_per_m3": 0.075, "anisotropy_energy_meV_per_magnetic_atom": 0.0082, "easy_axis": "a", "hard_axis": "b", "direction_is_clear_of_the_k_point_error": true, "orbital_moments_μB": {"spins along a": {"Mn1": 0.007, "Mn2": 0.007, "Mn3": 0.008}, "spins along c": {"Mn1": 0.007, "Mn2": 0.006, "Mn3": 0.008}}}, "structure": {"cell": {"a": 4.068, "b": 10.612, "c": 4.07}, "sites": [["Mn", "2a", 0, 0, 0], ["Mn", "4i", 0, 0.3345, 0], ["Mn", "4j", 0, 0.1685, 0.5], ["Ga", "2c", 0.5, 0, 0.5]], "relaxed_in": "r²SCAN", "starting_structure": "a calculated one from the Alexandria database"}, "ground_state": {"method": "r²SCAN", "program": "dft", "energy_above_hull_meV_per_atom": 16, "magnetic_order": "antiferromagnetic"}, "notes_on_the_results": {"notes": ["In the calculated order, spins are opposed in all of the Mn3–Mn3 pairs at 2.67 Å and in all of the Mn1–Mn2 pairs at 2.69 Å. An element's sites are numbered as they come in the structure. The real crystal's pattern can be another.", "Spin–orbit coupling is added to the collinear state by second variation. In r²SCAN the spin moments within atomic spheres are Mn1 ±3.84, Mn2 ±3.77, Mn3 ±3.71, Ga ±0.08 μB.", "The easiest direction is a. Spins along c cost 0.0082 meV per magnetic atom more, and along b, the hardest, 0.1328. The barrier between the first two is K = 0.075 MJ/m³, to within about 0.011 from the k-points and how they are summed.", "In meV per magnetic atom, the energy along c less that along a is made of +0.0113 from spin–orbit coupling in second variation with smearing, −0.0004 from removing the smearing and −0.0028 from the dipolar fields between the atoms (without a sample's shape). Half the change in each element's spin–orbit energy is Mn +0.0101, Ga +0.0013. That splits what two elements cause together equally between them, and would add up to the first part if second order were exact.", "Orbital moments are means over a site's atoms, projected on orthogonalised (Löwdin) atomic orbitals, in second variation, and positive where parallel to the atom's spin.", "The dipolar part is summed over the spin density of the run without spin–orbit coupling. It leaves out each atom's field on itself, taking an atom to be all the points that lie nearest to it.", "In its projected form, r²SCAN sees the spin density only along the direction that is being tested, so a tilt of the spins away from that direction has no exchange field.", "The finest k-mesh has 2,592 points. The directions' energies are summed on it by tetrahedra, which have no smearing but converge more slowly with the k-mesh. The density, the spin and orbital moments and the elements' shares have a Gaussian smearing of 0.1 eV. The PAW data and the cutoff, of 528 eV, are the defaults of the DFT code."]}, "run_times": {"this_property": ["r²SCAN single point (12 atoms, 324 k-points, spin-polarised): 17 s on 8 vCPUs (Intel Xeon).", "NumPy and SciPy, dipolar sum over the spin density: 4 s on 8 vCPUs (Intel Xeon).", "r²SCAN single point with force-theorem magnetic anisotropy, continued from the converged state (12 atoms, 324 k-points, 2,592-point k-mesh for the non-self-consistent bands, spin-polarised): 4.5 min on 8 vCPUs (Intel Xeon).", "Together these used 39 vCPU-minutes."]}}